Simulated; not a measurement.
{"formula": "Sr2CaScSe4", "space_group": "P2/m", "property": "electric field gradients and quadrupole couplings", "method": {"name": "r²SCAN+rVV10", "program": "dft", "known_error": "In our tests on 74 crystals, none a known magnet or with a U, 83 quadrupole couplings lay typically 10% from the measured ones, but small ones can be far off, and in four salts with nearly degenerate d orbitals Fe's Mössbauer splittings were mostly 1.6 to 3 times too large."}, "notes": ["The gradients are for atoms at rest. Vzz is the tensor's principal value of largest size. A coupling is the size of eQVzz/h, for the isotope's tabulated quadrupole moment Q (Stone, IAEA, INDC(NDS)-0833, 2021). A site's number counts its element's sites in the structure's order.", "The gradients are those of the magnetic state, whose order, uneven filling of the orbitals or slight distortion can give a site a gradient or an asymmetry that the structure's symmetry forbids. Where it makes a site's atoms differ, the largest is given. An NQR line leaves out the hyperfine field of that order, which would split it."], "caution": "Some of these results are doubtful; see the notes after them.", "values": {"sites": {"Sr1": {"Vzz_1e21_V_per_m2": -1.13, "asymmetry": 0.28, "isotope": "87Sr", "quadrupole_coupling_size_MHz": 8.3, "highest_NQR_line_MHz": 1.37}, "Sr2": {"Vzz_1e21_V_per_m2": -1.65, "asymmetry": 0.49, "isotope": "87Sr", "quadrupole_coupling_size_MHz": 12.1, "highest_NQR_line_MHz": 1.98}, "Ca": {"Vzz_1e21_V_per_m2": 0.52, "asymmetry": 0.3, "isotope": "43Ca", "quadrupole_coupling_size_MHz": 0.511, "highest_NQR_line_MHz": 0.108}, "Sc": {"Vzz_1e21_V_per_m2": -0.21, "asymmetry": 0.79, "Vzz_axis": "at 74° to its shortest bond (to Se)", "isotope": "45Sc", "quadrupole_coupling_size_MHz": 1.13, "highest_NQR_line_MHz": 0.226}, "Se1": {"Vzz_1e21_V_per_m2": 5.28, "asymmetry": 0.06}, "Se2": {"Vzz_1e21_V_per_m2": -4.95, "asymmetry": 0.24}}}, "structure": {"cell": {"a": 7.253, "b": 4.17, "c": 7.306, "beta": 109.18}, "sites": [["Sr", "1a", 0, 0, 0], ["Sr", "1e", 0.5, 0.5, 0], ["Ca", "1f", 0, 0.5, 0.5], ["Sc", "1g", 0.5, 0, 0.5], ["Se", "2m", 0.2534, 0, 0.7281], ["Se", "2n", 0.268, 0.5, 0.2768]], "relaxed_in": "r²SCAN+rVV10", "starting_structure": "a calculated one from the Alexandria database"}, "ground_state": {"method": "r²SCAN+rVV10", "program": "dft", "energy_above_hull_meV_per_atom": 68, "magnetic_order": "ferromagnetic", "kind_of_order_is_decided_in_this_method": false}, "notes_on_the_results": {"notes": ["At Sc, a coarser mesh of k-points changes the gradient by 8%.", "At Sr1, Sr2, Ca, Se1 and Se2, a coarser mesh of k-points may change the gradient by up to a quarter, or by 0.04 × 10²¹ V/m² where it is small.", "The remaining notes are on the crystal's structure and ground state.", "DFT often gives a metal weak moments that the real one lacks, so this one's may not be real."]}, "run_times": {"this_property": ["r²SCAN+rVV10 single point with electric field gradients, 2 runs (8 atoms, spin-polarised): 1.7 min (972 k-points) and 3.3 min (1,936 k-points) on 16 vCPUs."]}}